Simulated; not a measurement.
{"formula": "GdPdBi", "space_group": "F-43m", "property": "relaxed structure and ground state", "method": {"name": "LDA", "program": "dft", "in_general": "The crystal is relaxed with density functional theory in a plane-wave PAW code, using LDA, the local density approximation, with spin. DFT starts from a learned potential's guess (PET-MAD or PET-OMat) where that lies near the starting structure, and from the starting structure too where the guess goes far. A few collinear magnetic orders are tried wherever a moment survives, and the relaxation keeps the starting symmetry unless such an order lowers it. All this is at 0 K, for perfectly ordered crystals, without zero-point energy, spin–orbit coupling, a Hubbard U or long-range dispersion forces.", "caveats": ["Spin–orbit coupling, which is left out, may narrow or close this gap. In our tests on 266 insulators with bismuth, pooled over methods from PBE and r²SCAN to hybrids and G₀W₀, it took 0.45 eV off the gap in the median, and up to 1.7.", "Its PAW files were made for PBE, and in tests two programs' LDA formation energies typically differed by 0.01 eV per atom, and by 0.02 in oxides."]}, "values": {"volume_Å3_per_atom": 23.94, "density_g_per_cm3": 10.93, "formation_energy_eV_per_atom": -0.991, "band_gap_eV": 0.18, "least_direct_gap_eV": 0.18, "magnetic_order": "antiferromagnetic", "net_spin_moment_μB_per_formula_unit": 0.0, "largest_atomic_spin_moment_μB": 6.93}, "structure": {"cell": {"a": 6.598}, "sites": [["Gd", "4a", 0, 0, 0], ["Pd", "4c", 0.25, 0.25, 0.25], ["Bi", "4b", 0.5, 0.5, 0.5]], "relaxed_in": "LDA", "starting_structure": "a calculated one from the Materials Project", "before_relaxation": {"space_group": "F-43m", "cell": {"a": 6.736}, "sites": [["Gd", "4a", 0, 0, 0], ["Pd", "4c", 0.25, 0.25, 0.25], ["Bi", "4b", 0.5, 0.5, 0.5]]}}, "notes_on_the_results": {"notes": ["Relaxed GdPdBi: space group F-43m, 3 atoms in the primitive cell, 23.94 Å³ per atom, 10.93 g/cm³", "Neighbours: Gd has 4 Pd at 2.86 Å and 6 Bi at 3.30 Å. Pd has 4 Gd at 2.86 Å and 4 Bi at 2.86 Å. Bi has 4 Pd at 2.86 Å and 6 Gd at 3.30 Å.", "Formation energy: −0.991 eV per atom, from hcp Gd (space group P6_3/mmc, antiferromagnetic in LDA, unlike the real metal), fcc Pd (space group Fm-3m) and rhombohedral Bi (space group R-3m).", "Magnetism: antiferromagnetic, with no net moment. Spins are opposed in half of the Gd–Gd pairs at 4.67 Å and in all at 6.60 Å. The spins form alternating (111) layers, 3.8 Å apart. The moments within atomic spheres, whose radii are about 0.4 of each atom's shortest bond and so grow with it, are Gd ±6.93 μB.", "This is the lowest state found from four collinear starts. On the structure relaxed from parallel spins, rougher runs with fewer k-points give the states these energies in meV per Gd, by the share of Gd–Gd pairs that are opposed: this order (half at 4.67 Å and all at 6.60 Å), −3.4; 2/3 at 4.67 Å and 1/3 at 6.60 Å, −1.1; parallel, 0; 2/3 at 4.67 Å and none at 6.60 Å, +0.2. With the full k-points, and relaxed only where that promised a gain, this state lies 3.5 meV per Gd below parallel spins. This order promised next to none, so its structure is the one to which the parallel start relaxed.", "Band gap (LDA): 0.18 eV, direct. That is in the zone of the magnetic cell, which is twice as large as the crystal's primitive cell and folds its bands. Spin–orbit coupling, which is left out, may narrow or close this gap. In our tests on 266 insulators with bismuth, pooled over methods from PBE and r²SCAN to hybrids and G₀W₀, it took 0.45 eV off the gap in the median, and up to 1.7."]}, "run_times": {"this_calculation": ["LDA single point, 7 runs (spin-polarised): from 3 s (3 atoms, 5×5×5 k-mesh) to 19 s (6 atoms, 1,372 k-points) on 4 vCPUs (AMD EPYC), summing to 55 s.", "LDA relaxation, 2 runs (3 atoms, spin-polarised, 4 steps): 6 s (8×8×8 k-mesh) and 12 s (14×14×14 k-mesh) on 4 vCPUs (AMD EPYC).", "LDA single point with band energies (6 atoms, 1,372 k-points, bands at 98 k-points, spin-polarised): 13 s on 16 vCPUs (AMD EPYC).", "LDA single point with band energies, 2 runs (6 atoms, 1,372 k-points, bands at 3 k-points, spin-polarised): 19 s each on 4 vCPUs (AMD EPYC).", "Together these used 11 vCPU-minutes."]}}